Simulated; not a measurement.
{"formula": "Na6NpO6", "space_group": "R-3", "property": "relaxed structure and formation energy", "method": {"name": "r²SCAN+U (U = 1 eV on Np)", "program": "dft", "known_error": "On 18 oxides and halides of Np and Pu in our tests, each left out of the fit of its elements' energies, it missed measured formation enthalpies by 0.04 eV per atom on average, but, partly against estimated enthalpies, it put some halides 0.05 to 0.27 too low."}, "notes": ["A learned potential took the relaxation's first steps, and DFT finished it. No distortion of lower symmetry was looked for, except any that an order of spins or orbitals brings, so the crystal may be unstable against one.", "The values with spin–orbit coupling rest on a further run, with no atom moved and the spins started along c. All the others leave it out.", "The hull is built from a list of measured and predicted phases of these elements, in the same method. Most of those were relaxed by a learned potential and then loosely by DFT, which in a few left the potential's cell as it was.", "The energies of the metals with a U, and of O₂, F₂ and Cl₂, each have a shift that is fitted to measured formation enthalpies.", "The formation energy is relative to bcc Na, Np's fitted energy and O₂'s fitted energy.", "Our list of phases has no other structure of this formula, so none was compared.", "The moments on neptunium are the spins alone, without the orbital moment, which opposes the spin and is usually as large or larger. The real moments on neptunium, and their order, may be quite different, or they may vanish.", "Neptunium has no stable isotope, so this crystal is radioactive.", "The formation energy isn't corrected for spin–orbit coupling.", "In our tests on NpO₂ and PuO₂, the gap in r²SCAN+U was 0.9 to 1.4 eV too narrow (against the measured gaps in McCleskey et al., J. Appl. Phys. 113, 013515, 2013).", "With spin–orbit coupling a gap in r²SCAN+U is usually too narrow, so it needn't be nearer the real one than the gap without.", "r²SCAN+U can choose the wrong magnetic order, or give one to a crystal that really has none."], "caution": "Some of these results are doubtful; see the notes after them.", "values": {"formation_energy_eV_per_atom": -2.198, "energy_above_hull_meV_per_atom": 0, "band_gap_eV": 3.02, "gap_is_direct": true, "least_direct_gap_eV": 3.02, "density_g_per_cm3": 4.34, "volume_Å3_per_atom": 13.85, "magnetic_order": "ferromagnetic", "kind_of_order_is_decided_in_this_method": false, "net_moment_μB_per_formula_unit": 1.0, "band_gap_with_spin_orbit_eV": 2.72, "dimensions_of_bonding": 3, "is_polar": false, "nearest_neighbours_Å": {"Np–O": 2.09, "Na–O": 2.29}, "neighbours": {"Na": "5 O at 2.29 to 2.48 Å [distorted NaO₅ square pyramid]", "Np": "6 O at 2.09 Å [NpO₆ octahedron]", "O": "1 Np at 2.09 Å and 5 Na at 2.29 to 2.48 Å"}, "shortest_distances_of_other_pairs_Å": {"Na–Na": 3.0, "Na–Np": 3.28}, "lowest_mixture_of_other_formulas": [{"formula": "Na4NpO5", "space_group": "I4/m", "share_of_atoms": 0.769, "formation_energy_eV_per_atom": -2.414, "structure_is_from": "the Materials Project"}, {"formula": "Na2O", "space_group": "Fm-3m", "share_of_atoms": 0.231, "formation_energy_eV_per_atom": -1.406, "structure_is_from": "the Materials Project"}], "energy_above_that_mixture_meV_per_atom": -16}, "structure": {"cell": {"a": 9.039, "c": 7.634}, "sites": [["Na", "18f", 0.0428, 0.2604, 0.6694], ["Np", "3a", 0, 0, 0], ["O", "18f", 0.0481, 0.2078, 0.1592]], "relaxed_in": "r²SCAN+U (U = 1 eV on Np)", "before_relaxation": {"source": "a guess, made by putting other elements into another crystal's structure, and relaxing or resizing it with learned potentials", "space_group": "R-3", "cell": {"a": 8.949, "c": 7.715}, "sites": [["Na", "18f", 0.0417, 0.2593, 0.67], ["Np", "3a", 0, 0, 0], ["O", "18f", 0.0487, 0.2088, 0.1586]]}}, "notes_on_the_results": {"notes": ["Another state ties with parallel spins, which are shown by convention.", "The lowest orders that were compared lie within 1 meV per magnetic atom of each other, so in this method the crystal would order only below about 10 K, if at all, unless other pairs of spins couple more strongly.", "Through its 5 O, Na shares edges with 6 Na and 2 Np, and corners with 8 Na (Na–O–Na 89 to 170°) and 1 Np. Through its 6 O, Np shares edges with 12 Na, and corners with 6 Na.", "The relaxed crystal is itself among the listed phases, one built by analogy with a form of Li₆UO₆.", "The magnetic order is undecided, since the lowest states are too close to rank with confidence.", "The gap depends on the order: in r²SCAN+U and on the same k-points, another state, with opposed spins and no net moment, has a gap that is 0.12 eV wider.", "Occupations of the f shells' natural orbitals, out of 1 for each spin, with U = 1 eV on Np: Np, majority 1.00, 0.37 × 3, 0.13 × 3 and minority 0.26 × 3, 0.13 × 3, 0.00. These 5f orbitals are found without spin–orbit coupling, which would mix them, so the real states are combinations of them.", "The electrons with a U may settle in several states, and this is the lowest that a search found in this cell.", "The band gap is direct, at the zone-boundary point k = (0.5, 0, 0.5). Both edges of the gap belong to the majority spin. The valence bands are as high at a point near k = (0, 0, 0.75), to within 0.01 eV. Here k is in the reciprocal axes of the conventional cell."]}, "run_times": {"relaxation_and_ground_state": ["The learned potential PET-OMat, first guess at the structure, which DFT may not use (13 atoms): 11 s on 4 vCPUs (AMD EPYC).", "r²SCAN+U single point, 7 runs: from 8 s (13 atoms, 4×4×4 k-mesh, light settings) to 34 s (26 atoms, 32 k-points, spin-polarised, light settings) on 4 vCPUs, summing to 2.2 min.", "r²SCAN+U single point, 8 runs (spin-polarised): from 10 s (26 atoms, 32 k-points, light settings) to 72 s (52 atoms, 4×4×4 k-mesh) on 16 vCPUs, summing to 3.8 min.", "r²SCAN+U search for the lowest filling of the orbitals, 2 runs (13 atoms, 3×3×3 k-mesh, spin-polarised, light settings): 14 s to 2.1 min each on 4 vCPUs (Intel Xeon).", "r²SCAN+U relaxation (13 atoms, 54 k-points, spin-polarised, 7 steps): 30 s on 16 vCPUs (Intel Xeon).", "r²SCAN+U single point with band energies, 2 runs (13 atoms, 256 k-points, spin-polarised): 17 s (bands at 85 k-points) and 35 s (bands at 40 k-points) on 16 vCPUs.", "r²SCAN+U single point with band energies (13 atoms, 54 k-points, bands at 16 k-points, spin-polarised): 26 s on 4 vCPUs (AMD EPYC).", "r²SCAN+U+SOC single point with band energies, 2 runs (13 atoms, 54 k-points): 36 s (bands at 16 k-points) and 96 s (with a search for the band edges over many further k-points) on 16 vCPUs.", "Together these used 2.3 vCPU-hours."]}}